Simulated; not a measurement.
{"material": "Hf0.5Zr0.5O2 with Ca on 3.12% of the cation sites, compensating vacancies on 1.56% of the O sites and uncompensated vacancies on 1.56% of the O sites, stress-free", "series": ["Hf0.5Zr0.5O2 with 1 Ca on cation sites, 1 anion vacancy and n uncompensated anion vacancies, in a cell of 32 formula units, stress-free: the number n changes", "Hf0.5Zr0.5O2 with 1 X on cation sites, 1 anion vacancy and 1 uncompensated anion vacancy, in a cell of 32 formula units, stress-free: the element X changes", "Fluorite oxides with 1 Ca on cation sites, 1 anion vacancy and 1 uncompensated anion vacancy, in a cell of 32 formula units, stress-free: the host changes"], "method": "Plane-wave PAW DFT in our DFT code, with static nuclei, in a neutral periodic cell of 32 formula units, Zr16Hf15CaO62. Structures were searched with the learned potential PET-MAD, which also proposed the steps, and relaxed on r²SCAN+rVV10's forces at the k-point (¼, ¼, ¼). Values in r²SCAN, PBEsol and LDA are each relaxed again in that functional, on its own lattice, and HSE06's are single points on the r²SCAN+rVV10 structures. Energies, gaps and charges are taken on four k-points that include Γ, after a search for lower electronic states, which also tries spin in the main method, and in the others if the gap is narrow. A gap is between the last filled and the first empty level there, a defect's included. The smooth cutoff is centred at 570 eV, or 510 eV in HSE06. The cell's edges are free and its angles held. The polar phase's long axis is a, its polar and spacer layers alternate along b, and its polar axis is c. Space groups are those of the pure oxides. The starting state was tested for a plateau by relaxing its atoms further, towards 0.001 eV/Å, and then its cell if they moved, and any fall of over 0.5 meV per formula unit was kept. The reversed states and any minimum on a route weren't tested so. The cations are in one fixed quasi-random arrangement. Coordinations are Hoppe's effective ones, with their weighted bond lengths. The dopants' and vacancies' sites aren't searched again in the reversed state, so it can differ in energy. Uniform reversal is a climbing elastic band on which the rows of anions along c are held in step, as is the ions' net shift along a and b. The atoms are otherwise free. A barrier is its top over the starting state. That top wasn't tested for a second unstable direction, so a lower way may lie beside it. The polarisation is half the charge that a reversal moves along c, by Berry phases. Those phases, and the images' and the reversed state's energies, are at (¼, ¼, ¼). The steepest slope is the field along c at which the band's own path would run downhill throughout. Nothing is relaxed in a field, so it only estimates the intrinsic coercive field. Real films switch by nuclei and moving walls, at lower fields.", "known_errors": ["The checks against measurements give mean differences, for r²SCAN+rVV10 unless another method is named. Our marks were set beforehand. A value's is in brackets, and changes between compositions or stresses have to be within 50% of their size, with 80% going the right way.", "The polarisation by the tetragonal route, against spontaneous ones inferred from Y-doped HfO2 films: 12% off on 3 values (mark 20%). This met our marks.", "That polarisation, against √3 times the remanent one of (111) HfO2 films with Ce, Y or Zr: 2.1 times as large on 5 values (mark 20%); the changes are 46% off; 2 of 2 go the right way. This missed our marks. A remanent value counts only the part of a film that is polar and switches.", "The steepest slope of a uniform reversal's energy against its polarisation, on the route where it's least, against the coercive fields along c of (111) HfO2 films with Ce, Y or Zr: 7.7 times as large on 5 values (mark 50%). This missed our marks. Films switch by nuclei and moving walls.", "Barriers have no measured values. Other dopants weren't checked, nor the effects of vacancies or strain.", "VASP's r²SCAN+rVV10 differs by 4% on 22 barriers (of 74 meV per formula unit on average).", "In undoped crystals, on 24 barriers (of 106 meV per formula unit on average), the differences from the RPA are 5% for r²SCAN+rVV10, 7% for r²SCAN, 5% for PBEsol, 9% for LDA and 12% for HSE06.", "The free path is searched twice, the second time harder, and the lower sound one is kept. ", "Our DFT code warns that the Berry phases' mesh is coarse, but 2×2×4 k-points changed 15 polarisations by 0.3% at most.", "Another quasi-random arrangement of the dopants changed 48 uniform barriers by 11% on average, and 37 meV per formula unit at most."], "starting_state": {"r²SCAN+rVV10": {"a_b_c_A": [5.235, 5.049, 5.082], "volume_per_cation_site_A3": 33.58, "by_element": {"Ca": {"coordination": 6.1, "bond_A": 2.305, "bader_charge_e": 1.58}, "Hf": {"coordination": 6.7, "bond_A": 2.127, "bader_charge_e": 2.73}, "Zr": {"coordination": 6.4, "bond_A": 2.143, "bader_charge_e": 2.61}, "O": {"coordination": 3.4, "bond_A": 2.137, "bader_charge_e": -1.36}}, "mean_anion_shifts_from_fluorite_A": {"tetragonal_along_a": 0.333, "polar_along_c": 0.268, "antipolar_along_c": 0.257}}, "gap_eV": {"r²SCAN+rVV10": 1.64, "HSE06": 2.32}}, "uniform_reversal": {"by the tetragonal structure": {"motion": "The threefold oxygens go back through their fluorite sites, and the same layers end polar.", "barrier_meV_per_formula_unit": {"r²SCAN+rVV10": 51.0, "r²SCAN": 50.0, "PBEsol": 49.1, "LDA": 47.9, "HSE06": 47.4}, "polarisation_uC_per_cm2": {"r²SCAN+rVV10": 48.7, "r²SCAN": 47.1, "PBEsol": 49.6, "LDA": 51.4}, "steepest_slope_as_a_field_there_and_back_MV_per_cm": {"r²SCAN+rVV10": [8.9, 8.7], "r²SCAN": [9.0, 8.5], "PBEsol": [8.7, 9.3], "LDA": [8.0, 8.5]}, "reversed_state's_energy_meV_per_formula_unit": {"r²SCAN+rVV10": 22.5, "r²SCAN": 21.2, "PBEsol": 19.9, "LDA": 21.9}, "r²SCAN+rVV10": {"tetragonal_minimum": "yes", "anions'_mean_travel_against_the_cations_A": 0.531, "effective_charge_of_an_anion_over_that_travel_e": -1.98, "images": {"charge_switched_uC_per_cm2": [0.0, 5.0, 10.8, 18.6, 28.5, 35.3, 41.9, 53.0, 63.6, 72.6, 83.1, 91.0, 97.3], "energy_meV_per_formula_unit": [0.0, 3.9, 14.1, 27.3, 34.3, 32.5, 30.5, 35.7, 46.3, 51.0, 42.2, 28.2, 22.5], "largest_force_left_eV_per_A": 0.08}}, "top": {"r²SCAN+rVV10": {"a_b_c_A": [5.218, 5.076, 5.086], "volume_per_cation_site_A3": 33.68, "by_element": {"Ca": {"coordination": 6.5, "bond_A": 2.312, "bader_charge_e": 1.58}, "Hf": {"coordination": 6.2, "bond_A": 2.117, "bader_charge_e": 2.73}, "Zr": {"coordination": 6.2, "bond_A": 2.14, "bader_charge_e": 2.62}, "O": {"coordination": 3.2, "bond_A": 2.132, "bader_charge_e": -1.36}}, "mean_anion_shifts_from_fluorite_A": {"tetragonal_along_a": 0.293, "polar_along_c": -0.12, "antipolar_along_c": -0.097}}, "gap_eV": {"r²SCAN+rVV10": 1.63, "HSE06": 2.3}}}, "with the layers changing roles": {"motion": "The spacer layers turn polar as the polar ones turn into spacers. Halfway is the Pbcn structure, or the tetragonal one where the antipolar shift vanishes.", "barrier_meV_per_formula_unit": {"r²SCAN+rVV10": 52.4, "r²SCAN": 51.5, "PBEsol": 51.2, "LDA": 49.6, "HSE06": 50.1}, "polarisation_uC_per_cm2": {"r²SCAN+rVV10": 48.4, "r²SCAN": 46.7, "PBEsol": 49.2, "LDA": 51.0}, "steepest_slope_as_a_field_there_and_back_MV_per_cm": {"r²SCAN+rVV10": [9.4, 8.4], "r²SCAN": [9.5, 8.2], "PBEsol": [9.0, 8.0], "LDA": [7.8, 7.8]}, "reversed_state's_energy_meV_per_formula_unit": {"r²SCAN+rVV10": 22.5, "r²SCAN": 21.3, "PBEsol": 22.7, "LDA": 24.9}, "antipolar_shift_near_halfway_A": {"r²SCAN+rVV10": 0.02, "r²SCAN": 0.01, "PBEsol": 0.01, "LDA": 0.02}, "r²SCAN+rVV10": {"anions'_mean_travel_against_the_cations_A": 0.522, "effective_charge_of_an_anion_over_that_travel_e": -2.01, "images": {"charge_switched_uC_per_cm2": [0.0, 4.5, 8.8, 12.4, 15.4, 19.0, 23.6, 30.5, 41.6, 57.9, 70.5, 85.3, 96.8], "energy_meV_per_formula_unit": [0.0, 3.4, 10.4, 17.4, 23.5, 29.4, 35.0, 37.8, 35.7, 44.7, 52.3, 36.9, 22.5], "largest_force_left_eV_per_A": 0.07}}, "top": {"r²SCAN+rVV10": {"a_b_c_A": [5.216, 5.077, 5.083], "volume_per_cation_site_A3": 33.65, "by_element": {"Ca": {"coordination": 6.5, "bond_A": 2.321, "bader_charge_e": 1.58}, "Hf": {"coordination": 6.3, "bond_A": 2.118, "bader_charge_e": 2.73}, "Zr": {"coordination": 6.2, "bond_A": 2.141, "bader_charge_e": 2.62}, "O": {"coordination": 3.2, "bond_A": 2.133, "bader_charge_e": -1.36}}, "mean_anion_shifts_from_fluorite_A": {"tetragonal_along_a": 0.289, "polar_along_c": -0.106, "antipolar_along_c": 0.101}}, "gap_eV": {"r²SCAN+rVV10": 1.44, "HSE06": 2.1}}}, "across the cation planes": {"motion": "The threefold oxygens go on through a plane of cations, by the Pbcm structure. That moves charge the opposite way to the other two routes.", "barrier_meV_per_formula_unit": {"r²SCAN+rVV10": 148.6, "r²SCAN": 161.1, "PBEsol": 149.2, "LDA": 146.6, "HSE06": 178.5}, "polarisation_uC_per_cm2": {"r²SCAN+rVV10": 66.5, "r²SCAN": 67.7, "PBEsol": 66.3, "LDA": 66.4}, "steepest_slope_as_a_field_there_and_back_MV_per_cm": {"r²SCAN+rVV10": [16.4, 16.0], "r²SCAN": [17.8, 17.0], "PBEsol": [17.3, 16.5], "LDA": [17.5, 16.3]}, "reversed_state's_energy_meV_per_formula_unit": {"r²SCAN+rVV10": 9.2, "r²SCAN": 8.9, "PBEsol": 8.2, "LDA": 9.6}, "r²SCAN+rVV10": {"anions'_mean_travel_against_the_cations_A": 0.716, "effective_charge_of_an_anion_over_that_travel_e": -2.01, "images": {"charge_switched_uC_per_cm2": [0.0, 5.3, 11.8, 20.3, 30.6, 42.2, 54.7, 67.0, 82.0, 95.3, 107.5, 117.8, 126.1, 132.9], "energy_meV_per_formula_unit": [0.0, 4.9, 19.3, 46.2, 81.3, 115.3, 140.0, 148.4, 136.7, 107.1, 69.0, 35.5, 15.6, 9.2], "largest_force_left_eV_per_A": 0.08}}, "top": {"r²SCAN+rVV10": {"a_b_c_A": [5.288, 5.002, 4.957], "volume_per_cation_site_A3": 32.78, "by_element": {"Ca": {"coordination": 5.4, "bond_A": 2.283, "bader_charge_e": 1.57}, "Hf": {"coordination": 6.2, "bond_A": 2.117, "bader_charge_e": 2.72}, "Zr": {"coordination": 5.8, "bond_A": 2.12, "bader_charge_e": 2.59}, "O": {"coordination": 3.1, "bond_A": 2.11, "bader_charge_e": -1.35}}, "mean_anion_shifts_from_fluorite_A": {"tetragonal_along_a": 0.364, "polar_along_c": 0.616, "antipolar_along_c": 0.617}}, "gap_eV": {"r²SCAN+rVV10": 1.39, "HSE06": 1.96}}}}, "easiest_uniform_route": {"r²SCAN+rVV10": "by the tetragonal structure or with the layers changing roles (within 2 meV)", "r²SCAN": "by the tetragonal structure or with the layers changing roles (within 2 meV)", "PBEsol": "by the tetragonal structure", "LDA": "by the tetragonal structure or with the layers changing roles (within 2 meV)", "HSE06": "by the tetragonal structure"}, "lowest_free_path_found": {"no_result": "PET-MAD would relax an uncompensated vacancy as a charged one, so it searched for a free path with those filled. "}, "changes": {"from": "Hf0.5Zr0.5O2 with Ca on 3.12% of the cation sites and compensating vacancies on 1.56% of the O sites, stress-free", "the barrier to uniform reversal by the tetragonal structure, in meV per formula unit": {"r²SCAN+rVV10": 2.6, "r²SCAN": 1.9, "PBEsol": 2.9, "LDA": 5.2, "HSE06": 1.3, "methods_agree_on_the_sign": "too close to tell"}, "the barrier to uniform reversal with the layers changing roles, in meV per formula unit": "Not compared, as the two cases' bands pass by different structures halfway.", "the barrier to uniform reversal across the cation planes, in meV per formula unit": {"r²SCAN+rVV10": -1.1, "r²SCAN": -0.5, "PBEsol": -2.9, "LDA": -3.1, "HSE06": -1.0, "methods_agree_on_the_sign": "too close to tell"}, "the polarisation that reverses by the tetragonal structure, in μC/cm²": {"r²SCAN+rVV10": 0.0, "r²SCAN": -0.1, "PBEsol": 0.1, "LDA": 0.0, "methods_agree_on_the_sign": "too close to tell"}, "the polarisation that reverses across the cation planes, in μC/cm²": {"r²SCAN+rVV10": 0.4, "r²SCAN": 0.6, "PBEsol": 0.6, "LDA": 0.6, "methods_agree_on_the_sign": "yes"}}, "r²SCAN+rVV10_structure_at_the_top_by_the_tetragonal_structure": {"cell_A": [[10.436, 0.0, 0.0], [0.0, 10.153, 0.0], [0.0, 0.0, 10.171]], "fractional_positions": {"Ca": "0.9981 0.0049 0.0242", "Hf": "0.9920 0.0020 0.5289; 0.0028 0.2450 0.7747; 0.9923 0.4957 0.5181; 0.0072 0.7499 0.2743; 0.2373 0.2450 0.5271; 0.2447 0.7521 0.5266; 0.5049 0.2476 0.2760; 0.5098 0.2536 0.7764; 0.4889 0.5068 0.0322; 0.4884 0.5053 0.5240; 0.5089 0.7453 0.2829; 0.7410 0.0139 0.7633; 0.7424 0.2412 0.0262; 0.7455 0.2496 0.5176; 0.7403 0.7411 0.0353", "Zr": "0.0066 0.2392 0.2715; 0.9976 0.5048 0.0209; 0.0199 0.7287 0.7657; 0.2530 0.0020 0.2732; 0.2577 0.0100 0.7805; 0.2397 0.2498 0.0259; 0.2544 0.5050 0.2761; 0.2631 0.5058 0.7790; 0.2410 0.7527 0.0276; 0.4918 0.0072 0.0298; 0.4873 0.0098 0.5256; 0.5151 0.7492 0.7779; 0.7554 0.0004 0.2699; 0.7583 0.4997 0.2736; 0.7584 0.5038 0.7736; 0.7525 0.7506 0.5261", "O": "0.1467 0.1231 0.1512; 0.1012 0.1128 0.3980; 0.1412 0.1076 0.6423; 0.1160 0.1322 0.8883; 0.0832 0.3592 0.1291; 0.1613 0.3613 0.3796; 0.0833 0.3526 0.6250; 0.1578 0.3806 0.8871; 0.1459 0.6088 0.1329; 0.1029 0.6153 0.3943; 0.1487 0.6153 0.6506; 0.1024 0.8559 0.1418; 0.1640 0.8597 0.3802; 0.0888 0.8519 0.6185; 0.1431 0.8628 0.8755; 0.3936 0.1405 0.1481; 0.3516 0.1371 0.3982; 0.3905 0.1416 0.6502; 0.3589 0.1377 0.8999; 0.3352 0.3979 0.1235; 0.4140 0.3958 0.3714; 0.3329 0.3950 0.6198; 0.4166 0.3946 0.8771; 0.3941 0.6421 0.1493; 0.3535 0.6363 0.3973; 0.4019 0.6413 0.6465; 0.3551 0.6370 0.8991; 0.3406 0.8994 0.1231; 0.4124 0.8907 0.3787; 0.3369 0.8953 0.6277; 0.4133 0.8911 0.8773; 0.6397 0.1123 0.1437; 0.6019 0.1164 0.3935; 0.6392 0.1324 0.6420; 0.6025 0.1162 0.8921; 0.5848 0.3571 0.1256; 0.6591 0.3596 0.3773; 0.5881 0.3768 0.6347; 0.6685 0.3567 0.8756; 0.6393 0.6132 0.1554; 0.6052 0.6183 0.4059; 0.6531 0.6336 0.6564; 0.6088 0.6172 0.9053; 0.5888 0.8581 0.1317; 0.6619 0.8598 0.3830; 0.5951 0.8822 0.6413; 0.6846 0.8636 0.8842; 0.8802 0.1428 0.1539; 0.8516 0.1213 0.4033; 0.8906 0.1335 0.6463; 0.8522 0.1258 0.8903; 0.8315 0.3968 0.1147; 0.9073 0.3787 0.3777; 0.8347 0.3900 0.6225; 0.9149 0.3963 0.8680; 0.8950 0.6307 0.1536; 0.8533 0.6238 0.4036; 0.9013 0.6228 0.6461; 0.8687 0.6538 0.8983; 0.8419 0.8797 0.1311; 0.9085 0.8779 0.3891; 0.8493 0.8837 0.6526"}}, "run_times": ["tighter r²SCAN+rVV10 relaxations of the phases in our DFT code, 4 runs (94 atoms): 53 to 181 s each on 8 vCPUs (AMD EPYC, Intel Xeon).", "one route's r²SCAN+rVV10 relaxations and elastic bands in our DFT code, with starts and steps from PET-MAD, 3 runs (94 atoms): 2,640 to 4,310 s each on 8 vCPUs (Intel Xeon).", "a search for paths with PET-MAD, and its r²SCAN+rVV10 saddles in our DFT code, 2 runs (94 atoms): 1,600 to 2,033 s each on 16 vCPUs (AMD EPYC).", "r²SCAN+rVV10 single points in our DFT code, with a search for lower electronic states and Bader charges (94 atoms): 4,618 s on 8 vCPUs (Intel Xeon).", "the phases, bands and saddle relaxed again in r²SCAN, in our DFT code, with steps from PET-MAD (94 atoms): 6,519 s on 8 vCPUs (Intel Xeon).", "tighter r²SCAN relaxations of the phases in our DFT code (94 atoms): 1,376 s on 8 vCPUs (Intel Xeon).", "r²SCAN single points in our DFT code, with a search for lower electronic states (94 atoms): 2,887 s on 8 vCPUs (Intel Xeon).", "the phases, bands and saddle relaxed again in PBEsol, in our DFT code, with steps from PET-MAD (94 atoms): 3,119 s on 8 vCPUs (Intel Xeon).", "tighter PBEsol relaxations of the phases in our DFT code (94 atoms): 200 s on 8 vCPUs (AMD EPYC).", "PBEsol single points in our DFT code, with a search for lower electronic states (94 atoms): 160 s on 8 vCPUs (AMD EPYC).", "the phases, bands and saddle relaxed again in LDA, in our DFT code, with steps from PET-MAD (94 atoms): 3,631 s on 8 vCPUs (Intel Xeon).", "tighter LDA relaxations of the phases in our DFT code (94 atoms): 282 s on 8 vCPUs (Intel Xeon).", "LDA single points in our DFT code, with a search for lower electronic states (94 atoms): 529 s on 8 vCPUs (Intel Xeon).", "HSE06 single points in our DFT code, with a search for lower electronic states (94 atoms): 4,983 s on 16 vCPUs (Intel Xeon).", "r²SCAN+rVV10 single points in our DFT code, with a search for lower electronic states and Berry phases (94 atoms): 2,161 s on 8 vCPUs (AMD EPYC 9755).", "r²SCAN single points in our DFT code, with a search for lower electronic states and Berry phases (94 atoms): 1,781 s on 8 vCPUs (AMD EPYC).", "PBEsol single points in our DFT code, with a search for lower electronic states and Berry phases (94 atoms): 651 s on 8 vCPUs (Intel Xeon).", "LDA single points in our DFT code, with a search for lower electronic states and Berry phases (94 atoms): 419 s on 8 vCPUs (AMD EPYC)."]}